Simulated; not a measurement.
{"material": "amorphous Sc₀.₈Hf₀.₂O₁.₆ on GaN", "family": "amorphous insulators on GaN and silicon carbide", "design": {"channel": "GaN", "host": "Sc", "guest": "Hf", "share": 0.2, "nitrogen": 0}, "what": "one periodic stack of amorphous Sc₀.₈Hf₀.₂O₁.₆ and GaN(0001), with two interfaces", "formula": "Ga120Hf8Sc32H18N120O73", "method": "Quenched from the melt with the learned potential PET-MAD, and partly relaxed in r²SCAN with the channel's inner planes held. The barriers use this stack's line-up, HSE06 edges for the channel, and dielectric-dependent PBE0 edges for the vibrating glass. The channel is two mirrored halves, whose backs are capped with hydrogen and face each other across a gap.", "check_against_measurements": {"summary": "Barriers for holes were compared with 18 photoemission values from three groups, mostly of simple oxides on GaN. A change of insulator within one group's values was 0.63 eV off, against 1.03 eV for predicting no change, but among the metal oxides alone it was hardly better than predicting no change. Barriers for electrons failed the same check (1.6 eV off, no better than no change), and oxynitrides, the interface's own dipole and the other properties are unchecked.", "properties": {"barrier for holes": {"bar": "missed, with an error in a change of 0.63 eV, where 0.5 was allowed and predicting no change gives 1.03", "least_change_taken_as_resolved": "0.65 eV"}}, "failed": {"barrier for electrons": "an error in a change of 1.63 eV, against a bar of 0.50 and 1.60 for predicting no change"}}, "known_limit": "Against 12 measured cases on GaN and SiC, ten of this method's conduction edges were within about 0.8 eV, as often high as low. MgO's was about 3 eV too low, and that of an oxide of Al and Ti 1.5 eV too high. So a change in the barrier for electrons between insulators was no better than predicting none.", "caveats": ["By our own rule, a cell is partly crystallised if its cations' strongest Bragg peak is over half a perfect crystal's. Glassy ones have 0.15 to 0.4 of it, and some lie between.", "The hybrid's gaps of these glasses can miss those of real films by about 2 eV either way. Silica's is 9.9 eV against a measured 8.9 (Afanas'ev and Stesmans, 2000), and MgO's barriers on GaN are 2.3 eV for holes and 0.1 for electrons, against a measured 1.2 and 2.8 (Supardan and colleagues, 2019)."], "quench_ps": 13.8, "partly_crystallised": false, "strongest_bragg_peak_of_the_cations": 0.474, "barriers_ev": {"electrons": 1.758, "holes": 1.065}, "r2scan_gap_at_one_k_point_ev": 2.181, "largest_force_left_ev_angstrom": 0.12, "structure_from_learned_potential": {"lattice_angstrom": [[9.567, 5.524, 0.0], [-9.567, 5.524, 0.0], [0.0, 0.0, 44.298]], "sites_fractional": [["Ga", 0.0085, 0.5021, 0.6339], ["Ga", 0.1769, 0.8403, 0.6335], ["Ga", 0.0043, 0.0045, 0.6334], ["Ga", 0.1691, 0.3309, 0.6329], ["Ga", 0.3374, 0.668, 0.6327], ["Ga", 0.3409, 0.1716, 0.6339], ["Ga", 0.5079, 0.5072, 0.6334], ["Ga", 0.6695, 0.8374, 0.634], ["Ga", 0.5069, 0.0051, 0.6352], ["Ga", 0.6688, 0.3346, 0.6342], ["Ga", 0.837, 0.6688, 0.632], ["Ga", 0.8398, 0.1715, 0.6322], ["N", 0.1713, 0.6706, 0.6192], ["N", 0.3425, 0.0057, 0.6191], ["N", 0.1724, 0.1671, 0.6188], ["N", 0.3372, 0.5002, 0.6193], ["N", 0.5029, 0.8373, 0.6194], ["N", 0.5065, 0.3396, 0.619], ["N", 0.673, 0.6729, 0.6185], ["N", 0.8364, 0.0023, 0.619], ["N", 0.6707, 0.1701, 0.6193], ["N", 0.8381, 0.501, 0.6199], ["N", 0.0054, 0.8363, 0.6195], ["N", 0.0059, 0.3369, 0.6181], ["Ga", 0.167, 0.6672, 0.575], ["Ga", 0.335, 0.0009, 0.5751], ["Ga", 0.1676, 0.1666, 0.5748], ["Ga", 0.3339, 0.4998, 0.5749], ["Ga", 0.5005, 0.8344, 0.5752], ["Ga", 0.5009, 0.3341, 0.575], ["Ga", 0.6672, 0.6675, 0.5746], ["Ga", 0.8335, 0.9998, 0.5749], ["Ga", 0.6666, 0.1668, 0.5751], ["Ga", 0.8338, 0.4996, 0.5752], ["Ga", 0.001, 0.834, 0.575], ["Ga", 0.0008, 0.334, 0.5745], ["N", 0.0, 0.5, 0.5603], ["N", 0.1667, 0.8333, 0.5603], ["N", 0.0, 0.0, 0.5603], ["N", 0.1667, 0.3333, 0.5603], ["N", 0.3333, 0.6667, 0.5603], ["N", 0.3333, 0.1667, 0.5603], ["N", 0.5, 0.5, 0.5603], ["N", 0.6667, 0.8333, 0.5603], ["N", 0.5, 0.0, 0.5603], ["N", 0.6667, 0.3333, 0.5603], ["N", 0.8333, 0.6667, 0.5603], ["N", 0.8333, 0.1667, 0.5603], ["Ga", 0.0, 0.5, 0.5161], ["Ga", 0.1667, 0.8333, 0.5161], ["Ga", 0.0, 0.0, 0.5161], ["Ga", 0.1667, 0.3333, 0.5161], ["Ga", 0.3333, 0.6667, 0.5161], ["Ga", 0.3333, 0.1667, 0.5161], ["Ga", 0.5, 0.5, 0.5161], ["Ga", 0.6667, 0.8333, 0.5161], ["Ga", 0.5, 0.0, 0.5161], ["Ga", 0.6667, 0.3333, 0.5161], ["Ga", 0.8333, 0.6667, 0.5161], ["Ga", 0.8333, 0.1667, 0.5161], ["N", 0.1667, 0.6667, 0.5017], ["N", 0.3333, 1.0, 0.5017], ["N", 0.1667, 0.1667, 0.5017], ["N", 0.3333, 0.5, 0.5017], ["N", 0.5, 0.8333, 0.5017], ["N", 0.5, 0.3333, 0.5017], ["N", 0.6667, 0.6667, 0.5017], ["N", 0.8333, 1.0, 0.5017], ["N", 0.6667, 0.1667, 0.5017], ["N", 0.8333, 0.5, 0.5017], ["N", 0.0, 0.8333, 0.5017], ["N", 1.0, 0.3333, 0.5017], ["Ga", 0.1667, 0.6667, 0.4575], ["Ga", 0.3333, 1.0, 0.4575], ["Ga", 0.1667, 0.1667, 0.4575], ["Ga", 0.3333, 0.5, 0.4575], ["Ga", 0.5, 0.8333, 0.4575], ["Ga", 0.5, 0.3333, 0.4575], ["Ga", 0.6667, 0.6667, 0.4575], ["Ga", 0.8333, 1.0, 0.4575], ["Ga", 0.6667, 0.1667, 0.4575], ["Ga", 0.8333, 0.5, 0.4575], ["Ga", 0.0, 0.8333, 0.4575], ["Ga", 1.0, 0.3333, 0.4575], ["N", 0.0, 0.5, 0.443], ["N", 0.1667, 0.8333, 0.443], ["N", 0.0, 0.0, 0.443], ["N", 0.1667, 0.3333, 0.443], ["N", 0.3333, 0.6667, 0.443], ["N", 0.3333, 0.1667, 0.443], ["N", 0.5, 0.5, 0.443], ["N", 0.6667, 0.8333, 0.443], ["N", 0.5, 0.0, 0.443], ["N", 0.6667, 0.3333, 0.443], ["N", 0.8333, 0.6667, 0.443], ["N", 0.8333, 0.1667, 0.443], ["Ga", 0.0, 0.5, 0.3989], ["Ga", 0.1667, 0.8333, 0.3989], ["Ga", 0.0, 0.0, 0.3989], ["Ga", 0.1667, 0.3333, 0.3989], ["Ga", 0.3333, 0.6667, 0.3989], ["Ga", 0.3333, 0.1667, 0.3989], ["Ga", 0.5, 0.5, 0.3989], ["Ga", 0.6667, 0.8333, 0.3989], ["Ga", 0.5, 0.0, 0.3989], ["Ga", 0.6667, 0.3333, 0.3989], ["Ga", 0.8333, 0.6667, 0.3989], ["Ga", 0.8333, 0.1667, 0.3989], ["N", 0.1667, 0.6667, 0.3844], ["N", 0.3333, 1.0, 0.3844], ["N", 0.1667, 0.1667, 0.3844], ["N", 0.3333, 0.5, 0.3844], ["N", 0.5, 0.8333, 0.3844], ["N", 0.5, 0.3333, 0.3844], ["N", 0.6667, 0.6667, 0.3844], ["N", 0.8333, 1.0, 0.3844], ["N", 0.6667, 0.1667, 0.3844], ["N", 0.8333, 0.5, 0.3844], ["N", 0.0, 0.8333, 0.3844], ["N", 1.0, 0.3333, 0.3844], ["H", 0.3333, 1.0, 0.3614], ["H", 0.1667, 0.1667, 0.3614], ["H", 0.3333, 0.5, 0.3614], ["H", 0.5, 0.8333, 0.3614], ["H", 0.6667, 0.6667, 0.3614], ["H", 0.6667, 0.1667, 0.3614], ["H", 0.8333, 0.5, 0.3614], ["H", 0.0, 0.8333, 0.3614], ["H", 1.0, 0.3333, 0.3614], ["Ga", 0.9984, 0.4996, 0.0016], ["Ga", 0.1652, 0.8336, 0.0019], ["Ga", 0.9946, 0.9937, 0.9999], ["Ga", 0.1646, 0.3317, 0.0017], ["Ga", 0.3349, 0.6658, 0.9985], ["Ga", 0.3305, 0.1635, 0.0002], ["Ga", 0.4959, 0.4984, 0.9993], ["Ga", 0.6663, 0.8313, 0.0009], ["Ga", 0.4959, 0.9947, 0.9985], ["Ga", 0.6618, 0.3276, 0.0001], ["Ga", 0.8326, 0.6625, 0.0001], ["Ga", 0.8275, 0.1624, 0.002], ["N", 0.1682, 0.6661, 0.0143], ["N", 0.3336, 0.9997, 0.0145], ["N", 0.1627, 0.1625, 0.014], ["N", 0.3308, 0.4984, 0.0146], ["N", 0.4992, 0.8319, 0.0142], ["N", 0.496, 0.3315, 0.0143], ["N", 0.6646, 0.6622, 0.0141], ["N", 0.8324, 0.9984, 0.015], ["N", 0.6598, 0.161, 0.0149], ["N", 0.8288, 0.4947, 0.0146], ["N", 0.997, 0.8307, 0.0153], ["N", 0.9972, 0.3313, 0.0149], ["Ga", 0.1677, 0.6667, 0.0585], ["Ga", 0.3343, 0.0005, 0.0586], ["Ga", 0.1662, 0.1658, 0.0585], ["Ga", 0.3337, 0.5005, 0.0586], ["Ga", 0.4998, 0.8334, 0.0583], ["Ga", 0.4996, 0.3334, 0.0583], ["Ga", 0.6663, 0.6657, 0.0583], ["Ga", 0.8335, 0.9997, 0.0589], ["Ga", 0.6651, 0.1657, 0.0587], ["Ga", 0.8324, 0.4992, 0.0587], ["Ga", 0.9995, 0.8331, 0.059], ["Ga", 0.9998, 0.3332, 0.059], ["N", 0.0, 0.5, 0.0731], ["N", 0.1667, 0.8333, 0.0731], ["N", 0.0, 0.0, 0.0731], ["N", 0.1667, 0.3333, 0.0731], ["N", 0.3333, 0.6667, 0.0731], ["N", 0.3333, 0.1667, 0.0731], ["N", 0.5, 0.5, 0.0731], ["N", 0.6667, 0.8333, 0.0731], ["N", 0.5, 0.0, 0.0731], ["N", 0.6667, 0.3333, 0.0731], ["N", 0.8333, 0.6667, 0.0731], ["N", 0.8333, 0.1667, 0.0731], ["Ga", 0.0, 0.5, 0.1173], ["Ga", 0.1667, 0.8333, 0.1173], ["Ga", 0.0, 0.0, 0.1173], ["Ga", 0.1667, 0.3333, 0.1173], ["Ga", 0.3333, 0.6667, 0.1173], ["Ga", 0.3333, 0.1667, 0.1173], ["Ga", 0.5, 0.5, 0.1173], ["Ga", 0.6667, 0.8333, 0.1173], ["Ga", 0.5, 0.0, 0.1173], ["Ga", 0.6667, 0.3333, 0.1173], ["Ga", 0.8333, 0.6667, 0.1173], ["Ga", 0.8333, 0.1667, 0.1173], ["N", 0.1667, 0.6667, 0.1317], ["N", 0.3333, 1.0, 0.1317], ["N", 0.1667, 0.1667, 0.1317], ["N", 0.3333, 0.5, 0.1317], ["N", 0.5, 0.8333, 0.1317], ["N", 0.5, 0.3333, 0.1317], ["N", 0.6667, 0.6667, 0.1317], ["N", 0.8333, 1.0, 0.1317], ["N", 0.6667, 0.1667, 0.1317], ["N", 0.8333, 0.5, 0.1317], ["N", 0.0, 0.8333, 0.1317], ["N", 1.0, 0.3333, 0.1317], ["Ga", 0.1667, 0.6667, 0.1759], ["Ga", 0.3333, 1.0, 0.1759], ["Ga", 0.1667, 0.1667, 0.1759], ["Ga", 0.3333, 0.5, 0.1759], ["Ga", 0.5, 0.8333, 0.1759], ["Ga", 0.5, 0.3333, 0.1759], ["Ga", 0.6667, 0.6667, 0.1759], ["Ga", 0.8333, 1.0, 0.1759], ["Ga", 0.6667, 0.1667, 0.1759], ["Ga", 0.8333, 0.5, 0.1759], ["Ga", 0.0, 0.8333, 0.1759], ["Ga", 1.0, 0.3333, 0.1759], ["N", 0.0, 0.5, 0.1903], ["N", 0.1667, 0.8333, 0.1903], ["N", 0.0, 0.0, 0.1903], ["N", 0.1667, 0.3333, 0.1903], ["N", 0.3333, 0.6667, 0.1903], ["N", 0.3333, 0.1667, 0.1903], ["N", 0.5, 0.5, 0.1903], ["N", 0.6667, 0.8333, 0.1903], ["N", 0.5, 0.0, 0.1903], ["N", 0.6667, 0.3333, 0.1903], ["N", 0.8333, 0.6667, 0.1903], ["N", 0.8333, 0.1667, 0.1903], ["Ga", 0.0, 0.5, 0.2345], ["Ga", 0.1667, 0.8333, 0.2345], ["Ga", 0.0, 0.0, 0.2345], ["Ga", 0.1667, 0.3333, 0.2345], ["Ga", 0.3333, 0.6667, 0.2345], ["Ga", 0.3333, 0.1667, 0.2345], ["Ga", 0.5, 0.5, 0.2345], ["Ga", 0.6667, 0.8333, 0.2345], ["Ga", 0.5, 0.0, 0.2345], ["Ga", 0.6667, 0.3333, 0.2345], ["Ga", 0.8333, 0.6667, 0.2345], ["Ga", 0.8333, 0.1667, 0.2345], ["N", 0.1667, 0.6667, 0.249], ["N", 0.3333, 1.0, 0.249], ["N", 0.1667, 0.1667, 0.249], ["N", 0.3333, 0.5, 0.249], ["N", 0.5, 0.8333, 0.249], ["N", 0.5, 0.3333, 0.249], ["N", 0.6667, 0.6667, 0.249], ["N", 0.8333, 1.0, 0.249], ["N", 0.6667, 0.1667, 0.249], ["N", 0.8333, 0.5, 0.249], ["N", 0.0, 0.8333, 0.249], ["N", 1.0, 0.3333, 0.249], ["H", 0.3333, 1.0, 0.272], ["H", 0.1667, 0.1667, 0.272], ["H", 0.3333, 0.5, 0.272], ["H", 0.5, 0.8333, 0.272], ["H", 0.6667, 0.6667, 0.272], ["H", 0.6667, 0.1667, 0.272], ["H", 0.8333, 0.5, 0.272], ["H", 0.0, 0.8333, 0.272], ["H", 1.0, 0.3333, 0.272], ["Sc", 0.5669, 0.2538, 0.8694], ["Sc", 0.6483, 0.9948, 0.8577], ["O", 0.6772, 0.3339, 0.6773], ["O", 0.0665, 0.3417, 0.7285], ["Sc", 0.233, 0.2058, 0.8665], ["O", 0.5391, 0.5264, 0.6748], ["O", 0.3885, 0.5071, 0.8426], ["O", 0.4451, 0.8034, 0.8513], ["Sc", 0.8197, 0.8011, 0.9343], ["Sc", 0.4421, 0.6508, 0.7672], ["Sc", 0.9827, 0.34, 0.8705], ["O", 0.8414, 0.1737, 0.8459], ["Sc", 0.9201, 0.2961, 0.761], ["Hf", 0.5, 0.4411, 0.8149], ["Sc", 0.7776, 0.7558, 0.8143], ["O", 0.6523, 0.5894, 0.846], ["O", 0.5789, 0.1222, 0.841], ["O", 0.8285, 0.2957, 0.9068], ["Sc", 0.7116, 0.9678, 0.7662], ["O", 0.7165, 0.8634, 0.8435], ["O", 0.0018, 0.0046, 0.6752], ["O", 0.684, 0.8325, 0.9597], ["O", 0.7781, 0.4082, 0.8548], ["O", 0.4018, 0.654, 0.8994], ["Sc", 0.9837, 0.1493, 0.7029], ["O", 0.1255, 0.4808, 0.9068], ["O", 0.3149, 0.3188, 0.9103], ["O", 0.4838, 0.1534, 0.9093], ["O", 0.19, 0.8704, 0.6747], ["O", 0.4851, 0.9794, 0.9558], ["O", 0.6287, 0.2999, 0.9589], ["O", 0.0875, 0.0294, 0.8445], ["Sc", 0.0147, 0.8467, 0.694], ["O", 0.015, 0.5021, 0.6761], ["O", 0.6245, 0.4318, 0.8997], ["O", 0.9821, 0.6347, 0.7295], ["O", 0.5238, 0.0124, 0.6781], ["O", 0.0153, 0.1954, 0.9094], ["O", 0.0025, 0.5044, 0.9595], ["Sc", 0.1928, 0.7575, 0.7425], ["O", 0.1971, 0.7945, 0.8442], ["Sc", 0.3309, 0.0312, 0.7056], ["Hf", 0.22, 0.4813, 0.7024], ["Sc", 0.3082, 0.4979, 0.9294], ["O", 0.8924, 0.7017, 0.7844], ["O", 0.6692, 0.737, 0.9038], ["O", 0.1524, 0.3257, 0.959], ["Sc", 0.7401, 0.278, 0.8153], ["O", 0.9322, 0.7242, 0.9023], ["O", 0.3343, 0.6563, 0.6745], ["Sc", 0.539, 0.8076, 0.9293], ["Sc", 0.0335, 0.6513, 0.8135], ["O", 0.8653, 0.944, 0.7891], ["O", 0.847, 0.1771, 0.6737], ["Sc", 0.7842, 0.5093, 0.7647], ["O", 0.7972, 0.3483, 0.7307], ["O", 0.209, 0.7944, 0.905], ["O", 0.4217, 0.2732, 0.8472], ["Sc", 0.4664, 0.8161, 0.7018], ["Sc", 0.2475, 0.6764, 0.8746], ["Hf", 0.9765, 0.3296, 0.9365], ["Sc", 0.5414, 0.6844, 0.8641], ["O", 0.6381, 0.3832, 0.7968], ["O", 0.6211, 0.9842, 0.9032], ["O", 0.3733, 0.1891, 0.6747], ["O", 0.3632, 0.6626, 0.9576], ["O", 0.1797, 0.0359, 0.902], ["O", 0.8598, 0.8246, 0.7247], ["Sc", 0.2059, 0.4367, 0.8173], ["O", 0.1843, 0.7886, 0.7856], ["O", 0.2906, 0.6228, 0.7972], ["O", 0.9263, 0.7172, 0.8427], ["O", 0.6486, 0.8211, 0.6754], ["O", 0.6782, 0.5176, 0.7246], ["O", 0.7554, 0.1478, 0.786], ["Sc", 0.491, 0.3583, 0.702], ["O", 0.8167, 0.1771, 0.9608], ["O", 0.0693, 0.1018, 0.7407], ["O", 0.0461, 0.272, 0.7933], ["O", 0.3172, 0.1554, 0.9572], ["Hf", 0.6785, 0.692, 0.7034], ["O", 0.3559, 0.4318, 0.7221], ["Sc", 0.0922, 0.8691, 0.8679], ["O", 0.4742, 0.477, 0.9575], ["Hf", 0.859, 0.5019, 0.6986], ["O", 0.3885, 0.2063, 0.7337], ["O", 0.8588, 0.6725, 0.9589], ["O", 0.5804, 0.7606, 0.732], ["Hf", 0.4938, 0.3332, 0.9338], ["O", 0.7965, 0.095, 0.7296], ["Sc", 0.7041, 0.1695, 0.6999], ["Sc", 0.965, 0.1145, 0.8232], ["O", 0.8432, 0.6683, 0.6754], ["O", 0.9882, 0.9871, 0.9573], ["Sc", 0.0361, 0.6806, 0.9362], ["O", 0.117, 0.2824, 0.851], ["O", 0.5958, 0.6275, 0.7905], ["O", 0.5217, 0.8524, 0.7837], ["O", 0.3335, 0.3815, 0.7881], ["Hf", 0.1367, 0.1474, 0.9329], ["Sc", 0.3602, 0.8178, 0.8106], ["Sc", 0.3141, 0.9748, 0.93], ["O", 0.0944, 0.5185, 0.8454], ["Hf", 0.7835, 0.5751, 0.8739], ["O", 0.1677, 0.8432, 0.9604], ["Sc", 0.654, 0.1452, 0.9315], ["Sc", 0.2558, 0.2652, 0.75], ["O", 0.2923, 0.6431, 0.7333], ["Sc", 0.9889, 0.9025, 0.7585], ["O", 0.1507, 0.3141, 0.6743], ["O", 0.3894, 0.9118, 0.7279], ["O", 0.9101, 0.4501, 0.7895], ["O", 0.146, 0.914, 0.7306]]}, "structure_after_r2scan": {"lattice_angstrom": [[9.567, 5.524, 0.0], [-9.567, 5.524, 0.0], [0.0, 0.0, 44.298]], "sites_fractional": [["Ga", 0.0066, 0.502, 0.6342], ["Ga", 0.1742, 0.8413, 0.6343], ["Ga", 0.0027, 0.0042, 0.6335], ["Ga", 0.1684, 0.3315, 0.6335], ["Ga", 0.3365, 0.6681, 0.6322], ["Ga", 0.3415, 0.1727, 0.6351], ["Ga", 0.5051, 0.5055, 0.6336], ["Ga", 0.6683, 0.8364, 0.6333], ["Ga", 0.5059, 0.0029, 0.6346], ["Ga", 0.6688, 0.3334, 0.6331], ["Ga", 0.8341, 0.6676, 0.6316], ["Ga", 0.8376, 0.1703, 0.6319], ["N", 0.1694, 0.6714, 0.6195], ["N", 0.3411, 0.006, 0.6197], ["N", 0.1723, 0.1675, 0.6194], ["N", 0.3354, 0.4999, 0.6191], ["N", 0.5018, 0.8359, 0.6188], ["N", 0.5056, 0.3389, 0.6191], ["N", 0.6702, 0.6706, 0.6182], ["N", 0.8357, 0.0021, 0.6186], ["N", 0.6693, 0.168, 0.6185], ["N", 0.8383, 0.5014, 0.6195], ["N", 0.003, 0.836, 0.6194], ["N", 0.0049, 0.3371, 0.6184], ["Ga", 0.1667, 0.6675, 0.5752], ["Ga", 0.3348, 0.0012, 0.5755], ["Ga", 0.1678, 0.1668, 0.5753], ["Ga", 0.3335, 0.4996, 0.575], ["Ga", 0.5004, 0.8343, 0.5749], ["Ga", 0.5005, 0.3339, 0.5752], ["Ga", 0.6667, 0.6672, 0.5746], ["Ga", 0.8335, 0.9999, 0.5748], ["Ga", 0.6664, 0.1664, 0.5748], ["Ga", 0.8341, 0.4998, 0.5751], ["Ga", 0.0008, 0.834, 0.5751], ["Ga", 0.0009, 0.3342, 0.5747], ["N", 0.0, 0.5, 0.5603], ["N", 0.1667, 0.8333, 0.5603], ["N", 0.0, 0.0, 0.5603], ["N", 0.1667, 0.3333, 0.5603], ["N", 0.3333, 0.6667, 0.5603], ["N", 0.3333, 0.1667, 0.5603], ["N", 0.5, 0.5, 0.5603], ["N", 0.6667, 0.8333, 0.5603], ["N", 0.5, 0.0, 0.5603], ["N", 0.6667, 0.3333, 0.5603], ["N", 0.8333, 0.6667, 0.5603], ["N", 0.8333, 0.1667, 0.5603], ["Ga", 0.0, 0.5, 0.5161], ["Ga", 0.1667, 0.8333, 0.5161], ["Ga", 0.0, 0.0, 0.5161], ["Ga", 0.1667, 0.3333, 0.5161], ["Ga", 0.3333, 0.6667, 0.5161], ["Ga", 0.3333, 0.1667, 0.5161], ["Ga", 0.5, 0.5, 0.5161], ["Ga", 0.6667, 0.8333, 0.5161], ["Ga", 0.5, 0.0, 0.5161], ["Ga", 0.6667, 0.3333, 0.5161], ["Ga", 0.8333, 0.6667, 0.5161], ["Ga", 0.8333, 0.1667, 0.5161], ["N", 0.1667, 0.6667, 0.5017], ["N", 0.3333, 1.0, 0.5017], ["N", 0.1667, 0.1667, 0.5017], ["N", 0.3333, 0.5, 0.5017], ["N", 0.5, 0.8333, 0.5017], ["N", 0.5, 0.3333, 0.5017], ["N", 0.6667, 0.6667, 0.5017], ["N", 0.8333, 1.0, 0.5017], ["N", 0.6667, 0.1667, 0.5017], ["N", 0.8333, 0.5, 0.5017], ["N", 0.0, 0.8333, 0.5017], ["N", 1.0, 0.3333, 0.5017], ["Ga", 0.1667, 0.6667, 0.4575], ["Ga", 0.3333, 1.0, 0.4575], ["Ga", 0.1667, 0.1667, 0.4575], ["Ga", 0.3333, 0.5, 0.4575], ["Ga", 0.5, 0.8333, 0.4575], ["Ga", 0.5, 0.3333, 0.4575], ["Ga", 0.6667, 0.6667, 0.4575], ["Ga", 0.8333, 1.0, 0.4575], ["Ga", 0.6667, 0.1667, 0.4575], ["Ga", 0.8333, 0.5, 0.4575], ["Ga", 0.0, 0.8333, 0.4575], ["Ga", 1.0, 0.3333, 0.4575], ["N", 0.0, 0.5, 0.443], ["N", 0.1667, 0.8333, 0.443], ["N", 0.0, 0.0, 0.443], ["N", 0.1667, 0.3333, 0.443], ["N", 0.3333, 0.6667, 0.443], ["N", 0.3333, 0.1667, 0.443], ["N", 0.5, 0.5, 0.443], ["N", 0.6667, 0.8333, 0.443], ["N", 0.5, 0.0, 0.443], ["N", 0.6667, 0.3333, 0.443], ["N", 0.8333, 0.6667, 0.443], ["N", 0.8333, 0.1667, 0.443], ["Ga", 0.0, 0.5, 0.3989], ["Ga", 0.1667, 0.8333, 0.3989], ["Ga", 0.0, 0.0, 0.3989], ["Ga", 0.1667, 0.3333, 0.3989], ["Ga", 0.3333, 0.6667, 0.3989], ["Ga", 0.3333, 0.1667, 0.3989], ["Ga", 0.5, 0.5, 0.3989], ["Ga", 0.6667, 0.8333, 0.3989], ["Ga", 0.5, 0.0, 0.3989], ["Ga", 0.6667, 0.3333, 0.3989], ["Ga", 0.8333, 0.6667, 0.3989], ["Ga", 0.8333, 0.1667, 0.3989], ["N", 0.1667, 0.6667, 0.3844], ["N", 0.3333, 1.0, 0.3844], ["N", 0.1667, 0.1667, 0.3844], ["N", 0.3333, 0.5, 0.3844], ["N", 0.5, 0.8333, 0.3844], ["N", 0.5, 0.3333, 0.3844], ["N", 0.6667, 0.6667, 0.3844], ["N", 0.8333, 1.0, 0.3844], ["N", 0.6667, 0.1667, 0.3844], ["N", 0.8333, 0.5, 0.3844], ["N", 0.0, 0.8333, 0.3844], ["N", 1.0, 0.3333, 0.3844], ["H", 0.3333, 1.0, 0.3614], ["H", 0.1667, 0.1667, 0.3614], ["H", 0.3333, 0.5, 0.3614], ["H", 0.5, 0.8333, 0.3614], ["H", 0.6667, 0.6667, 0.3614], ["H", 0.6667, 0.1667, 0.3614], ["H", 0.8333, 0.5, 0.3614], ["H", 0.0, 0.8333, 0.3614], ["H", 1.0, 0.3333, 0.3614], ["Ga", 0.9971, 0.4992, 0.0014], ["Ga", 0.1638, 0.8341, 0.0017], ["Ga", 0.993, 0.993, 0.9993], ["Ga", 0.1632, 0.3314, 0.0015], ["Ga", 0.3308, 0.664, 0.9995], ["Ga", 0.3289, 0.1634, 0.0001], ["Ga", 0.4946, 0.4981, 0.9992], ["Ga", 0.6643, 0.8296, 0.999], ["Ga", 0.495, 0.9954, 0.9989], ["Ga", 0.6607, 0.3278, 0.9997], ["Ga", 0.8322, 0.6626, 0.9996], ["Ga", 0.8268, 0.163, 0.0013], ["N", 0.1654, 0.6664, 0.0146], ["N", 0.3327, 0.0, 0.0146], ["N", 0.1609, 0.1618, 0.0139], ["N", 0.3295, 0.4975, 0.0148], ["N", 0.4986, 0.8314, 0.0138], ["N", 0.4948, 0.3313, 0.0141], ["N", 0.664, 0.6628, 0.0135], ["N", 0.8295, 0.9969, 0.0141], ["N", 0.6596, 0.1616, 0.0147], ["N", 0.8278, 0.4946, 0.0144], ["N", 0.9957, 0.8309, 0.0152], ["N", 0.9961, 0.331, 0.0149], ["Ga", 0.1671, 0.6668, 0.0586], ["Ga", 0.3341, 0.0005, 0.0586], ["Ga", 0.1658, 0.1656, 0.0584], ["Ga", 0.3334, 0.5001, 0.0586], ["Ga", 0.5002, 0.8335, 0.0581], ["Ga", 0.4994, 0.3334, 0.0582], ["Ga", 0.6664, 0.6662, 0.058], ["Ga", 0.8328, 0.9993, 0.0583], ["Ga", 0.6652, 0.1659, 0.0585], ["Ga", 0.8322, 0.4994, 0.0585], ["Ga", 0.9992, 0.8332, 0.0588], ["Ga", 0.9995, 0.3331, 0.0589], ["N", 0.0, 0.5, 0.0731], ["N", 0.1667, 0.8333, 0.0731], ["N", 0.0, 0.0, 0.0731], ["N", 0.1667, 0.3333, 0.0731], ["N", 0.3333, 0.6667, 0.0731], ["N", 0.3333, 0.1667, 0.0731], ["N", 0.5, 0.5, 0.0731], ["N", 0.6667, 0.8333, 0.0731], ["N", 0.5, 0.0, 0.0731], ["N", 0.6667, 0.3333, 0.0731], ["N", 0.8333, 0.6667, 0.0731], ["N", 0.8333, 0.1667, 0.0731], ["Ga", 0.0, 0.5, 0.1173], ["Ga", 0.1667, 0.8333, 0.1173], ["Ga", 0.0, 0.0, 0.1173], ["Ga", 0.1667, 0.3333, 0.1173], ["Ga", 0.3333, 0.6667, 0.1173], ["Ga", 0.3333, 0.1667, 0.1173], ["Ga", 0.5, 0.5, 0.1173], ["Ga", 0.6667, 0.8333, 0.1173], ["Ga", 0.5, 0.0, 0.1173], ["Ga", 0.6667, 0.3333, 0.1173], ["Ga", 0.8333, 0.6667, 0.1173], ["Ga", 0.8333, 0.1667, 0.1173], ["N", 0.1667, 0.6667, 0.1317], ["N", 0.3333, 1.0, 0.1317], ["N", 0.1667, 0.1667, 0.1317], ["N", 0.3333, 0.5, 0.1317], ["N", 0.5, 0.8333, 0.1317], ["N", 0.5, 0.3333, 0.1317], ["N", 0.6667, 0.6667, 0.1317], ["N", 0.8333, 1.0, 0.1317], ["N", 0.6667, 0.1667, 0.1317], ["N", 0.8333, 0.5, 0.1317], ["N", 0.0, 0.8333, 0.1317], ["N", 1.0, 0.3333, 0.1317], ["Ga", 0.1667, 0.6667, 0.1759], ["Ga", 0.3333, 1.0, 0.1759], ["Ga", 0.1667, 0.1667, 0.1759], ["Ga", 0.3333, 0.5, 0.1759], ["Ga", 0.5, 0.8333, 0.1759], ["Ga", 0.5, 0.3333, 0.1759], ["Ga", 0.6667, 0.6667, 0.1759], ["Ga", 0.8333, 1.0, 0.1759], ["Ga", 0.6667, 0.1667, 0.1759], ["Ga", 0.8333, 0.5, 0.1759], ["Ga", 0.0, 0.8333, 0.1759], ["Ga", 1.0, 0.3333, 0.1759], ["N", 0.0, 0.5, 0.1903], ["N", 0.1667, 0.8333, 0.1903], ["N", 0.0, 0.0, 0.1903], ["N", 0.1667, 0.3333, 0.1903], ["N", 0.3333, 0.6667, 0.1903], ["N", 0.3333, 0.1667, 0.1903], ["N", 0.5, 0.5, 0.1903], ["N", 0.6667, 0.8333, 0.1903], ["N", 0.5, 0.0, 0.1903], ["N", 0.6667, 0.3333, 0.1903], ["N", 0.8333, 0.6667, 0.1903], ["N", 0.8333, 0.1667, 0.1903], ["Ga", 0.0, 0.5, 0.2345], ["Ga", 0.1667, 0.8333, 0.2345], ["Ga", 0.0, 0.0, 0.2345], ["Ga", 0.1667, 0.3333, 0.2345], ["Ga", 0.3333, 0.6667, 0.2345], ["Ga", 0.3333, 0.1667, 0.2345], ["Ga", 0.5, 0.5, 0.2345], ["Ga", 0.6667, 0.8333, 0.2345], ["Ga", 0.5, 0.0, 0.2345], ["Ga", 0.6667, 0.3333, 0.2345], ["Ga", 0.8333, 0.6667, 0.2345], ["Ga", 0.8333, 0.1667, 0.2345], ["N", 0.1667, 0.6667, 0.249], ["N", 0.3333, 1.0, 0.249], ["N", 0.1667, 0.1667, 0.249], ["N", 0.3333, 0.5, 0.249], ["N", 0.5, 0.8333, 0.249], ["N", 0.5, 0.3333, 0.249], ["N", 0.6667, 0.6667, 0.249], ["N", 0.8333, 1.0, 0.249], ["N", 0.6667, 0.1667, 0.249], ["N", 0.8333, 0.5, 0.249], ["N", 0.0, 0.8333, 0.249], ["N", 1.0, 0.3333, 0.249], ["H", 0.3333, 1.0, 0.272], ["H", 0.1667, 0.1667, 0.272], ["H", 0.3333, 0.5, 0.272], ["H", 0.5, 0.8333, 0.272], ["H", 0.6667, 0.6667, 0.272], ["H", 0.6667, 0.1667, 0.272], ["H", 0.8333, 0.5, 0.272], ["H", 0.0, 0.8333, 0.272], ["H", 1.0, 0.3333, 0.272], ["Sc", 0.5547, 0.2607, 0.8683], ["Sc", 0.6367, 0.9977, 0.8575], ["O", 0.6882, 0.3301, 0.6747], ["O", 0.058, 0.3381, 0.7293], ["Sc", 0.2202, 0.2106, 0.8663], ["O", 0.5244, 0.524, 0.6749], ["O", 0.3774, 0.5161, 0.8424], ["O", 0.434, 0.8036, 0.8515], ["Sc", 0.8161, 0.7955, 0.9334], ["Sc", 0.4209, 0.64, 0.7657], ["Sc", 0.9736, 0.3409, 0.8697], ["O", 0.8321, 0.1758, 0.8455], ["Sc", 0.9017, 0.2917, 0.7604], ["Hf", 0.4889, 0.4467, 0.8137], ["Sc", 0.7644, 0.7554, 0.8137], ["O", 0.6395, 0.5877, 0.8436], ["O", 0.5665, 0.124, 0.841], ["O", 0.8292, 0.2992, 0.9066], ["Sc", 0.6937, 0.9662, 0.7664], ["O", 0.7027, 0.8654, 0.8432], ["O", 0.9951, 0.0031, 0.6752], ["O", 0.6683, 0.8218, 0.9569], ["O", 0.7562, 0.4102, 0.8537], ["O", 0.4162, 0.6639, 0.9017], ["Sc", 0.97, 0.1431, 0.7025], ["O", 0.1283, 0.4839, 0.9064], ["O", 0.311, 0.3186, 0.9103], ["O", 0.4805, 0.1549, 0.9092], ["O", 0.1787, 0.8745, 0.6753], ["O", 0.4841, 0.9807, 0.9561], ["O", 0.6262, 0.3007, 0.9588], ["O", 0.076, 0.0334, 0.8442], ["Sc", 0.9982, 0.8389, 0.6943], ["O", 0.0131, 0.5022, 0.677], ["O", 0.6138, 0.4287, 0.8996], ["O", 0.9695, 0.6337, 0.7292], ["O", 0.5253, 0.0064, 0.6768], ["O", 0.0163, 0.1965, 0.9085], ["O", 0.0037, 0.5041, 0.9595], ["Sc", 0.1781, 0.7635, 0.7437], ["O", 0.1839, 0.791, 0.8459], ["Sc", 0.305, 0.0423, 0.7087], ["Hf", 0.1955, 0.49, 0.7011], ["Sc", 0.3115, 0.5009, 0.9294], ["O", 0.8796, 0.7015, 0.7843], ["O", 0.6989, 0.7113, 0.8972], ["O", 0.1498, 0.3242, 0.959], ["Sc", 0.7241, 0.2834, 0.815], ["O", 0.946, 0.7228, 0.9018], ["O", 0.3276, 0.6598, 0.6738], ["Sc", 0.5102, 0.8213, 0.9333], ["Sc", 0.0181, 0.6496, 0.8143], ["O", 0.8502, 0.9448, 0.7894], ["O", 0.842, 0.1742, 0.6733], ["Sc", 0.7727, 0.5119, 0.764], ["O", 0.787, 0.3472, 0.7305], ["O", 0.2282, 0.7956, 0.9078], ["O", 0.4058, 0.2773, 0.8458], ["Sc", 0.4469, 0.8196, 0.7027], ["Sc", 0.2452, 0.6775, 0.8745], ["Hf", 0.9793, 0.3322, 0.9359], ["Sc", 0.5374, 0.6869, 0.8636], ["O", 0.622, 0.3838, 0.7949], ["O", 0.6157, 0.9841, 0.9036], ["O", 0.3724, 0.1973, 0.6762], ["O", 0.3477, 0.6599, 0.9585], ["O", 0.1739, 0.0338, 0.902], ["O", 0.8424, 0.8182, 0.7245], ["Sc", 0.1961, 0.4431, 0.817], ["O", 0.1689, 0.7915, 0.7871], ["O", 0.2721, 0.6242, 0.7957], ["O", 0.9129, 0.7226, 0.8427], ["O", 0.6499, 0.8203, 0.6743], ["O", 0.6615, 0.5102, 0.7238], ["O", 0.7455, 0.148, 0.7868], ["Sc", 0.4542, 0.3653, 0.7062], ["O", 0.8171, 0.18, 0.9601], ["O", 0.0418, 0.0948, 0.7406], ["O", 0.0466, 0.2691, 0.7903], ["O", 0.3123, 0.1551, 0.9573], ["Hf", 0.6608, 0.6909, 0.7035], ["O", 0.3399, 0.4538, 0.7245], ["Sc", 0.0801, 0.8721, 0.8667], ["O", 0.4707, 0.4775, 0.9575], ["Hf", 0.8455, 0.4981, 0.6983], ["O", 0.3392, 0.211, 0.7354], ["O", 0.858, 0.6727, 0.9585], ["O", 0.5617, 0.7612, 0.7311], ["Hf", 0.4895, 0.3321, 0.9337], ["O", 0.7829, 0.0952, 0.7298], ["Sc", 0.6948, 0.1671, 0.6985], ["Sc", 0.9533, 0.1154, 0.8222], ["O", 0.8327, 0.6621, 0.6747], ["O", 0.982, 0.9855, 0.9569], ["Sc", 0.0449, 0.6818, 0.9357], ["O", 0.1058, 0.2849, 0.8494], ["O", 0.5857, 0.6332, 0.7889], ["O", 0.5026, 0.8515, 0.7826], ["O", 0.3272, 0.4073, 0.7867], ["Hf", 0.1328, 0.1465, 0.9329], ["Sc", 0.347, 0.818, 0.8103], ["Sc", 0.3095, 0.9794, 0.9294], ["O", 0.0823, 0.5191, 0.845], ["Hf", 0.7705, 0.589, 0.8755], ["O", 0.1654, 0.847, 0.9605], ["Sc", 0.6558, 0.1523, 0.9304], ["Sc", 0.206, 0.2803, 0.7522], ["O", 0.2739, 0.6532, 0.7316], ["Sc", 0.9696, 0.902, 0.7586], ["O", 0.1505, 0.3206, 0.6749], ["O", 0.3743, 0.9247, 0.7273], ["O", 0.8962, 0.4486, 0.7893], ["O", 0.1246, 0.912, 0.7314]]}, "definitions": "The barrier for holes is the channel's valence edge less the insulator's, and that for electrons is the insulator's conduction edge less the channel's. By our own rule, the glass's valence edge passes over one filled level for every 20 anions, which in oxides usually puts it 0.2 to 0.7 eV under the highest, and with nitrogen can put it further. Its conduction edge passes over up to as many empty levels that are spread over fewer than ten atoms.", "run_times": ["r²SCAN and HSE06 on the channel's crystal (4 atoms): 11 s on 16 vCPUs (Intel Xeon).", "melt, quench and vibrations of the glass with PET-MAD, 6 runs (104 atoms): 899 to 1,171 s each on 4 vCPUs (Intel Xeon).", "r²SCAN relaxation of the glass in the DFT code, 6 runs (104 atoms): 169 to 584 s each on 16 vCPUs (AMD EPYC, Intel Xeon).", "levels of the glass in the DFT code, once with HSE06 and twice with dielectric-dependent PBE0, 6 runs (104 atoms): 291 to 599 s each on 16 vCPUs (AMD EPYC, Intel Xeon).", "melt and quench of the insulator on the channel with PET-MAD, 10 runs (281 atoms): 545 to 2,305 s each on 16 vCPUs (AMD EPYC, Intel Xeon).", "r²SCAN relaxation of the stack in the DFT code, 10 runs (371 atoms): 350 to 603 s each on 16 vCPUs (AMD EPYC, Intel Xeon)."]}